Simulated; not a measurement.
{"formula": "BaNb2O6", "space_group": "P4/m", "property": "band gap", "method": {"name": "HSE06, without phonons or spin–orbit coupling, but for the values that name the coupling", "program": "dft", "known_error": "In our tests on 25 oxides of early transition metals to which it gave 2 to 4 eV, HSE06 missed the measured gap, mostly an edge of absorption, by 0.4 eV on average, and was usually too wide."}, "structure": {"cell": {"a": 12.654, "c": 3.937}, "sites": [["Ba", "1a", 0, 0, 0], ["Ba", "4j", 0.1727, 0.3307, 0], ["Nb", "2f", 0, 0.5, 0.5], ["Nb", "4k", 0.0809, 0.7831, 0.5], ["Nb", "4k", 0.2943, 0.5665, 0.5], ["O", "2e", 0, 0.5, 0], ["O", "4j", 0.0671, 0.7886, 0], ["O", "4j", 0.292, 0.5825, 0], ["O", "4k", 0.0133, 0.3442, 0.5], ["O", "4k", 0.0757, 0.1377, 0.5], ["O", "4k", 0.1555, 0.4994, 0.5], ["O", "4k", 0.2157, 0.7178, 0.5], ["O", "4k", 0.3505, 0.4284, 0.5]], "relaxed_in": "r²SCAN", "starting_structure": "a calculated one from the Open Quantum Materials Database"}, "values": {"band_gap_eV": 3.22, "gap_type": "indirect", "valence_top_at": "R", "conduction_bottom_at": "X", "least_direct_gap_eV": 3.75, "least_direct_gap_at": "M", "band_gap_with_spin_orbit_eV": 3.22}, "measured": ["Measured on BaNb2O6 (C2221): band gap 3.84 eV (powder, diffuse reflectance).", "Measured on BaNb2O6 (C2221): band gap 3.77 eV (powder, diffuse reflectance)."], "ground_state": {"method": "r²SCAN", "program": "dft", "energy_above_hull_meV_per_atom": 28, "band_gap_eV": 2.31, "magnetic_order": "none"}, "notes_on_the_results": {"notes": ["Spin–orbit coupling doesn't change the gap in r²SCAN on this structure, and so is taken not to change HSE06's.", "The remaining notes are on the crystal's structure and ground state.", "The crystal lies 28 meV per atom above another structure of this formula, a measured one (COD 1534920) in space group P2_1/c."]}, "run_times": {"this_property": ["HSE06 single point with band energies (45 atoms, 20 k-points, bands at 6 k-points): 77 s on 32 vCPUs (Intel Xeon).", "r²SCAN+SOC single point with band energies (45 atoms, 16 k-points, with a search for the band edges over many further k-points): 36 s on 16 vCPUs (AMD EPYC).", "Together these used 51 vCPU-minutes.", "Of these, the runs added for a study of the band edges with spin–orbit coupling (methods run: r²SCAN+SOC) used 9.6 vCPU-minutes.", "A calculation may also rest on runs that weren't added for it."]}}